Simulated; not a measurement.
{"property": "XPS core-level shifts at a defect", "host": "4H-SiC", "formula": "SiC", "space_group": "P6_3mc", "defect": "F on a site of C next to Ti on a site of Si", "symbol": "F_C–Ti_Si(+1)", "charge": 1, "series": ["Core-level shifts of F in 4H-SiC", "Core-level shifts of Ti in 4H-SiC", "Core-level shifts of the host's atoms around a guest on a site of C next to Ti on a site of Si in 4H-SiC"], "method": "Every value is calculated by DFT, and not measured, in the plane-wave PAW program VASP 6.6.1. The cell has 160 sites, on a lattice from r²SCAN in our DFT code, with one mean-value k-point, a cutoff of 410 eV and the PAW files C, F, Si_GW and Ti_sv. The start is the lowest state of this charge in an earlier search of many sites, shapes and spins, in r²SCAN and HSE06. Its relaxation is in the meta-GGA r²SCAN, as a closed shell. That state's bonds, charges and core levels are used to choose at most three atoms, within 5.5 Å of the defect. On that structure, r²SCAN, the screened hybrid HSE06 and the GGA PBEsol give each one's binding energy as the difference of two total energies (ΔSCF), without and with a whole core hole. Its electron leaves the cell, the valence electrons relax, and the atoms and the other core electrons are held. The hole has no spin, and there is no spin–orbit coupling. Such an energy holds a constant of the PAW file, so only its shift is given, from a reference in the same supercell. Our own code aligns each cell with the perfect one by its far atoms' core levels, and takes out the potential of a charged defect's images, as Kumagai and Oba's point charges (Phys. Rev. B 89, 195205) in the crystal's calculated static permittivity. Bader charges are from critic2, with the smooth valence density summed in the whole density's basins, so they can differ from all-electron ones. The warm-ups start from neutral atoms' density, which in a charged cell draws a harmless warning from VASP's mixer (BRMIX).", "definitions": "A positive shift is to a higher binding energy. It's that between two peaks of one sample, with one Fermi level, in the limit of few defects. A defect that moves the Fermi level also moves all the peaks together, which isn't counted. A charged defect's own potential is counted, with no screening by free carriers or by a nearby defect of the other sign. The initial-state part is from the Kohn–Sham core level in the ground state, and the screening part is the rest, which is negative where the electrons screen the hole better than at the reference. The final state is the one that an SCF with a closed shell reached, and there are no satellites, widths or intensities. Few atoms lie beside a dilute defect, so a shift doesn't show that its peak could be seen. A small v is a vacancy.", "lab_check": "This method missed its lab check, whose mark was a mean miss of 25%. On 36 shifts of a host's atom with one or two known bonds changed, r²SCAN's mean miss was 0.63 eV, or 56% of the measured shifts' mean size (59% in HSE06 and 52% in PBEsol). Of the 34 that were measured at 0.3 eV or more, it gave 33 the right sign and 1 almost no shift, but it gave the smaller shift of Si–H in silicon the wrong sign. All are lines of O, C, Si, Ge or As, so no metal's line was checked, and none was measured at a lone defect in a bulk crystal. They are of the same bond at a surface, at an interface or in a film, where its strain, screening and charge differ. Our shift was too large in 13 of the 14 where our defect was charged (mostly O–H), and too small in 15 of the 22 where it was neutral. On 6 shifts between two forms of a guest, mostly in heavily doped or implanted samples, r²SCAN's mean miss was 2.55 eV (89%), with every sign right. Most of that miss is from two shifts in SiO₂ between forms of opposite charge, which it made about 2.5 times too large.", "known_error": "In our tests in r²SCAN, a cell about twice as large moved 35 shifts at 16 charged defects by a mean 0.02 eV (1.5% of their mean size) and at most 0.08, and 12 shifts at 6 neutral ones by a mean 0.04 eV (6%) and at most 0.15, at a deep defect in silicon. A cutoff of 600 eV with harder PAW files for the light elements moved 20 shifts by a mean 0.01 eV (0.7%). Like atoms' core levels in the perfect cells differ by up to 0.04 eV, and mostly by under 0.01, so a shift of under 0.1 eV means little. Searching 61 defects again, with three times the random moves, found a lower state at 7 of their 183 stable charges (4%).", "lines": [{"line": "F 1s", "atom": "F1", "which": "the defect's own F", "neighbours_in_r²SCAN": "2 Si at 1.85 Å and 1 Ti at 2.14 Å", "Bader_charge_in_r²SCAN_e": -0.97, "against": "the line of F_C(+1) in the same crystal", "shift_eV": {"r²SCAN": 0.45, "HSE06": 0.48, "PBEsol": 0.4}, "agreement_between_methods": "The three methods agree on the sign. They span 0.08 eV, or 18% of their mean size.", "parts_in_r²SCAN_eV": {"initial_state": 0.53, "screening": -0.08}, "alignment_and_images_included_in_r²SCAN_eV": 0.02, "reference_sites_in_r²SCAN": [{"neighbours": "2 Si at 1.79 to 1.80 Å", "Bader_charge_e": -0.99}]}, {"line": "Ti 2p", "atom": "Ti2", "which": "the defect's own Ti", "neighbours_in_r²SCAN": "3 C at 1.98 to 2.20 Å and 1 F at 2.14 Å", "Bader_charge_in_r²SCAN_e": 1.68, "against": "the line of Ti_Si(0) in the same crystal", "shift_eV": {"r²SCAN": 0.18, "HSE06": 0.07, "PBEsol": 0.24}, "agreement_between_methods": "The three methods don't settle the sign, as at least one is within 0.1 eV of zero. They span 0.17 eV, or 104% of their mean size.", "parts_in_r²SCAN_eV": {"initial_state": 0.62, "screening": -0.44}, "alignment_and_images_included_in_r²SCAN_eV": 0.33, "reference_sites_in_r²SCAN": [{"neighbours": "4 C at 2.00 to 2.02 Å", "Bader_charge_e": 1.77}]}, {"line": "C 1s", "atom": "C6", "which": "the C whose bonds the defect changes most, or one of several such, which is on or near a site of its own, 2.0 Å from the nearest part of the defect", "neighbours_in_r²SCAN": "3 Si at 1.86 to 1.88 Å and 1 Ti at 1.98 Å", "Bader_charge_in_r²SCAN_e": -2.47, "against": "the line of C on the same kind of site in the perfect crystal", "shift_eV": {"r²SCAN": -0.07, "HSE06": -0.07, "PBEsol": -0.04}, "shift_from_the_mean_line_of_all_its_sites_eV": {"r²SCAN": -0.1, "HSE06": -0.09, "PBEsol": -0.06}, "agreement_between_methods": "The three methods agree that it's within 0.1 eV of zero. They span 0.03 eV.", "parts_in_r²SCAN_eV": {"initial_state": 0.13, "screening": -0.2}, "alignment_and_images_included_in_r²SCAN_eV": 0.34, "reference_sites_in_r²SCAN": [{"is_this_atom's": true, "share": 0.5, "neighbours": "4 Si at 1.88 to 1.90 Å", "Bader_charge_e": -2.73, "shift_from_the_mean_eV": -0.03}, {"share": 0.5, "neighbours": "4 Si at 1.89 Å", "Bader_charge_e": -2.73, "shift_from_the_mean_eV": 0.03}]}], "structure_in_r²SCAN": {"shape": "One F lies 0.79 Å from a 4-fold site of C, with 2 Si at 1.85 Å and 1 Ti at 2.14 Å. One Ti lies 0.37 Å from a 4-fold site of Si, with 3 C at 1.98 to 2.20 Å and 1 F at 2.14 Å. Those two atoms are 2.14 Å apart. The site of C that holds F is of kind 1 of 2, which has 4 Si at 1.88 to 1.90 Å in the perfect crystal. The site of Si that holds Ti is of kind 1 of 2, which has 4 C at 1.88 to 1.89 Å in the perfect crystal.", "largest_force_eV_per_Å": 0.03, "triplet_above_the_closed_shell_at_this_structure_and_k_point_eV": 1.08, "nearest_and_most_shifted_atoms": {"columns": "atom, x, y and z (Å from the defect's middle), Bader charge (e), and initial-state shift (eV; C 1s, F 1s, Si 2p and Ti 2p) from its own site in the perfect crystal, or for one of the defect's own atoms from its reference", "rows": ["F1 0.915 0.528 0.183 -0.97 +0.53", "Ti2 -0.915 -0.528 -0.182 +1.68 +0.62", "Si3 2.305 -0.680 0.309 +2.77 +1.57", "Si4 0.562 2.339 0.307 +2.77 +1.57", "C5 -1.026 -2.476 -0.524 -2.48 +0.12", "C6 -2.657 0.352 -0.525 -2.47 +0.13", "C7 -0.979 -0.562 2.013 -2.53 +0.11", "C8 2.108 -0.601 2.121 -2.73 +0.48", "C9 0.530 2.129 2.119 -2.73 +0.47", "Si10 0.416 0.244 -2.439 +1.78 -0.23", "C11 3.620 0.310 -0.456 -2.73 +0.68", "C12 2.076 2.983 -0.458 -2.74 +0.67", "Si13 2.081 1.205 2.722 +2.73 +0.49", "C14 -1.111 -0.640 -3.057 -2.75 +0.34", "Si15 -1.044 -2.413 -2.402 +2.74 +0.30", "Si16 -2.614 0.305 -2.405 +2.74 +0.31", "C17 2.036 -2.332 -0.452 -2.71 +0.95", "C18 -1.004 2.932 -0.453 -2.71 +0.94", "Si19 3.611 -3.262 0.177 +2.71 +0.60", "Si20 -1.023 4.763 0.176 +2.72 +0.59"]}, "references": {"F_C(+1)": "One F lies 0.86 Å from a 4-fold site of C, with 2 Si at 1.79 to 1.80 Å. The site of C that holds F is of kind 2 of 2, which has 4 Si at 1.89 Å in the perfect crystal.", "Ti_Si(0)": "One Ti lies on a 4-fold site of Si, with 4 C at 2.00 to 2.02 Å. The site of Si that holds Ti is of kind 1 of 2, which has 4 C at 1.88 to 1.89 Å in the perfect crystal."}, "primitive_cell_Å": ["3.0779 0.0000 0.0000", "-1.5390 2.6655 0.0000", "0.0000 0.0000 10.0772"], "supercell_matrix": [[0, 4, 0], [2, -1, -1], [-5, -2, 0]], "nearest_image_Å": 12.3}, "run_times": ["r²SCAN relaxation in VASP, with core levels and a triplet's single point, 3 runs (160 atoms): 411 to 634 s each on 16 vCPUs (AMD EPYC).", "r²SCAN relaxation of the perfect cell in VASP, with core levels and Bader charges (160 atoms): 369 s on 16 vCPUs (AMD EPYC).", "r²SCAN single point in VASP, and its Bader charges in critic2, 4 runs (160 atoms): 161 to 319 s each on 16 vCPUs (AMD EPYC).", "r²SCAN single points without a core hole and with each, in VASP, from a semilocal warm-up, 4 runs (160 atoms): 423 to 1,799 s each on 16 vCPUs (AMD EPYC, Intel Xeon).", "HSE06 single point without a core hole, in VASP, from a semilocal warm-up, 4 runs (160 atoms): 336 to 651 s each on 16 vCPUs (AMD EPYC, Intel Xeon).", "HSE06 single point with a core hole, in VASP, from a semilocal warm-up, 7 runs (160 atoms): 536 to 2,791 s each on 16 vCPUs (AMD EPYC, Intel Xeon).", "PBEsol single points without a core hole and with each, in VASP, from a semilocal warm-up, 4 runs (160 atoms): 192 to 531 s each on 16 vCPUs (AMD EPYC, Intel Xeon).", "PBEsol single point without a core hole, in VASP, from a semilocal warm-up (160 atoms): 72 s on 16 vCPUs (AMD EPYC)."]}